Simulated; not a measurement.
{"formula": "ZrRh4Zn2Ga", "space_group": "P4/mmm", "property": "plasma frequency and Fermi velocity", "method": {"name": "r²SCAN", "program": "The DFT code and BoltzTraP2 26.3.1", "known_error": "In our tests on 28 metals, its plasma frequencies missed the measured ones by 13% in the median and were mostly too high, most of all in the magnets Fe and FeSn, at 1.7 and 2.6 times the measured."}, "notes": ["BoltzTraP2 interpolated the bands from 168 irreducible k-points. The sums over the Fermi surface are at 300 K, without spin–orbit coupling. The plasma frequency is Drude's, unscreened. All electrons are taken to have one mean free path λ, which isn't calculated. Correlations that make electrons heavier are left out."], "structure": {"cell": {"a": 4.293, "c": 6.212}, "sites": [["Zr", "1a", 0, 0, 0], ["Rh", "4i", 0, 0.5, 0.2639], ["Zn", "1b", 0, 0, 0.5], ["Zn", "1c", 0.5, 0.5, 0], ["Ga", "1d", 0.5, 0.5, 0.5]], "relaxed_in": "r²SCAN", "starting_structure": "a calculated one from the Open Quantum Materials Database"}, "values": {"plasma_frequency_eV": 3.79, "rms_fermi_velocity_1e5_m_per_s": 5.83, "resistivity_times_mean_free_path_1e-16_ohm_m2": 22.4, "lowest_plasma_frequency_eV": 3.77, "highest_plasma_frequency_eV": 3.84, "resistivity_times_mean_free_path_along_best_axis_1e-16_ohm_m2": 21.8, "resistivity_times_mean_free_path_along_worst_axis_1e-16_ohm_m2": 22.8}, "ground_state": {"method": "r²SCAN", "program": "dft", "energy_above_hull_meV_per_atom": 0, "magnetic_order": "none"}, "notes_on_the_results": {"notes": ["The plasma frequency is 3.77 eV in the ab plane and 3.84 along c, with a root mean square of 3.79. On their own k-mesh, these sums have 0.23 states per eV and atom at the Fermi level.", "The resistivity times λ is 22.8 × 10⁻¹⁶ Ω m² in the ab plane and 21.8 along c, with a harmonic mean of 22.4."]}, "run_times": {"this_property": ["r²SCAN single point with band energies, 2 runs (8 atoms, 392 k-points): 12 s (bands at 75 k-points) and 18 s (bands at 168 k-points) on 4 vCPUs (AMD EPYC).", "r²SCAN single point with band energies (8 atoms, 392 k-points, bands at 320 k-points): 10 s on 16 vCPUs (AMD EPYC).", "BoltzTraP2, band interpolation and Boltzmann transport, 2 runs (8 atoms, 6 bands): 12 s (75 irreducible k-points) and 12 s (168 irreducible k-points) on 4 vCPUs (AMD EPYC).", "Together these used 6.3 vCPU-minutes."]}}